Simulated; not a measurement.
{"material": "AgMg(110) on CoSi(110) (FeSi structure)", "family": "metal films on silicides and a germanide", "design": {"metal": "AgMg(110)", "substrate": "CoSi(110)"}, "interface": "AgMg(110) on CoSi(110) (FeSi structure)", "metal_structure": "caesium chloride", "model": "A clean film on a clean face, at 0 K. It is strained to a common cell with at least six of its atoms to a layer, and never to a smaller one or a multiple of that, even where the two lattices match, so it usually meets the face at many different sites. The work of adhesion is the work to part them, or twice the metal's surface energy if that is less. The contact angle follows from it by the Young–Dupré equation.", "method": "r²SCAN+rVV10 with PAW at 450 eV, in the DFT code. The learned potential PET-MAD searched for the face's reconstruction and the film's placing, and DFT relaxed the lowest that it found, with the ceramic's lower half held and the film's outer layers rigid. There is no dipole correction. Each material's crystal and surface energy, and an insulator's band edges, were calculated once beforehand, and aren't among this design's timed runs.", "check_against_measurements": {"summary": "No measurement of wetting was found for these crystals, so the values are unchecked. On insulating oxides and halides, the same method's changes were 0.73 J/m² off, against 0.84 for predicting none.", "properties": {}}, "warnings": ["The film is perfectly ordered, and none of its elements is let gather at a face. Its contact angle is only formal."], "work_of_adhesion_J_per_m2": 2.18, "work_to_part_J_per_m2": 2.18, "work_to_part_before_sides_relax_J_per_m2": 2.47, "work_to_part_by_PET_MAD_J_per_m2": 1.92, "given_back_as_sides_relax_J_per_m2": {"film": 0.25, "ceramic": 0.05}, "contact_angle_degrees": 0, "metal_surface_energy_J_per_m2": 1.09, "ceramic_surface_energy_mean_of_both_faces_J_per_m2": 2.45, "first_layer_above_highest_ceramic_atom_angstrom": 1.74, "first_layer_to_nearest_ceramic_atom": {"Ag–Si": {"least_angstrom": 2.42, "mean_angstrom": 2.56, "film_atoms": 9, "film_atoms_near_the_least": 9, "near_means_within_angstrom": 0.35}, "Ag–Co": {"least_angstrom": 3.08, "mean_angstrom": 3.38, "film_atoms": 9, "film_atoms_near_the_least": 6, "near_means_within_angstrom": 0.35}, "Mg–Si": {"least_angstrom": 2.66, "mean_angstrom": 2.79, "film_atoms": 9, "film_atoms_near_the_least": 9, "near_means_within_angstrom": 0.35}, "Mg–Co": {"least_angstrom": 2.52, "mean_angstrom": 2.63, "film_atoms": 9, "film_atoms_near_the_least": 9, "near_means_within_angstrom": 0.35}}, "in_the_top_angstrom_of_a_cell_of_the_bare_face": "2 Si and 1 Co", "area_angstrom2": 135.4, "film_principal_strains": [0.0457, -0.0589], "angle_as_laid_between_film_shortest_in_plane_bond_and_face_shortest_repeat_degrees": 38.2, "k_mesh": [6, 1, 1], "crystals": ["CoSi is indexed in P213, with a = 4.376 Å, as DFT relaxed it. It started from the Crystallography Open Database's entry 1010036, which PET-MAD relaxed first.", "AgMg is indexed in Pm-3m, with a = 3.288 Å, as DFT relaxed it. It started from the Crystallography Open Database's entry 1509456, which PET-MAD relaxed first."], "structure_relaxed_by_PET_MAD": {"cell_angstrom": [[0.0, 4.376, 0.0], [-30.941, 0.0, 0.0], [0.0, 0.0, 28.649]], "elements": ["Si", "Si", "Si", "Si", "Si", "Co", "Co", "Co", "Co", "Co", "Si", "Si", "Si", "Si", "Si", "Co", "Co", "Co", "Co", "Co", "Co", "Co", "Co", "Co", "Co", "Co", "Co", "Co", "Co", "Co", "Si", "Si", "Si", "Si", "Si", "Si", "Si", "Si", "Si", "Si", "Si", "Si", "Si", "Si", "Si", "Co", "Co", "Co", "Co", "Co", "Si", "Si", "Si", "Si", "Si", "Co", "Co", "Co", "Co", "Co", "Co", "Co", "Co", "Co", "Co", "Co", "Co", "Co", "Co", "Co", "Si", "Si", "Si", "Si", "Si", "Si", "Si", "Si", "Si", "Si", "Si", "Si", "Si", "Si", "Si", "Co", "Co", "Co", "Co", "Co", "Si", "Si", "Si", "Si", "Si", "Co", "Co", "Co", "Co", "Co", "Co", "Co", "Co", "Co", "Co", "Co", "Co", "Co", "Co", "Co", "Si", "Si", "Si", "Si", "Si", "Si", "Si", "Si", "Si", "Si", "Mg", "Mg", "Mg", "Mg", "Mg", "Mg", "Mg", "Mg", "Mg", "Ag", "Ag", "Ag", "Ag", "Ag", "Ag", "Ag", "Ag", "Ag", "Mg", "Mg", "Mg", "Mg", "Mg", "Mg", "Mg", "Mg", "Mg", "Ag", "Ag", "Ag", "Ag", "Ag", "Ag", "Ag", "Ag", "Ag", "Mg", "Mg", "Mg", "Mg", "Mg", "Mg", "Mg", "Mg", "Mg", "Ag", "Ag", "Ag", "Ag", "Ag", "Ag", "Ag", "Ag", "Ag", "Mg", "Mg", "Mg", "Mg", "Mg", "Mg", "Mg", "Mg", "Mg", "Ag", "Ag", "Ag", "Ag", "Ag", "Ag", "Ag", "Ag", "Ag"], "positions_angstrom": [[-2.959, 2.656, 5.5], [-9.147, 2.656, 5.5], [-15.336, 2.656, 5.5], [-21.524, 2.656, 5.5], [-27.712, 2.656, 5.5], [-2.418, 0.489, 6.094], [-8.607, 0.489, 6.094], [-14.795, 0.489, 6.094], [-20.983, 0.489, 6.094], [-27.171, 0.489, 6.094], [-0.535, 1.741, 6.042], [-6.723, 1.741, 6.042], [-12.911, 1.741, 6.042], [-19.099, 1.741, 6.042], [-25.287, 1.741, 6.042], [-0.067, 3.885, 6.728], [-6.255, 3.885, 6.728], [-12.443, 3.885, 6.728], [-18.631, 3.885, 6.728], [-24.819, 3.885, 6.728], [-4.607, 1.748, 6.892], [-10.795, 1.748, 6.892], [-16.983, 1.748, 6.892], [-23.171, 1.748, 6.892], [-29.359, 1.748, 6.892], [-2.205, 2.664, 7.656], [-8.393, 2.664, 7.656], [-14.581, 2.664, 7.656], [-20.77, 2.664, 7.656], [-26.958, 2.664, 7.656], [-4.101, 3.984, 7.426], [-10.289, 3.984, 7.426], [-16.477, 3.984, 7.426], [-22.665, 3.984, 7.426], [-28.854, 3.984, 7.426], [-1.541, 0.422, 8.167], [-7.729, 0.422, 8.167], [-13.917, 0.422, 8.167], [-20.105, 0.422, 8.167], [-26.294, 0.422, 8.167], [-30.913, 2.6, 8.536], [-6.16, 2.6, 8.536], [-12.348, 2.6, 8.536], [-18.536, 2.6, 8.536], [-24.724, 2.6, 8.536], [-5.522, 0.472, 9.136], [-11.71, 0.472, 9.136], [-17.898, 0.472, 9.136], [-24.087, 0.472, 9.136], [-30.275, 0.472, 9.136], [-3.682, 1.784, 9.112], [-9.87, 1.784, 9.112], [-16.058, 1.784, 9.112], [-22.246, 1.784, 9.112], [-28.435, 1.784, 9.112], [-3.094, 3.92, 9.768], [-9.282, 3.92, 9.768], [-15.47, 3.92, 9.768], [-21.658, 3.92, 9.768], [-27.847, 3.92, 9.768], [-1.538, 1.73, 10.03], [-7.726, 1.734, 10.04], [-13.91, 1.73, 10.028], [-20.1, 1.723, 10.024], [-26.287, 1.724, 10.026], [-5.313, 2.667, 10.683], [-11.493, 2.677, 10.66], [-17.672, 2.648, 10.654], [-23.858, 2.641, 10.67], [-30.054, 2.651, 10.674], [-0.964, 3.969, 10.673], [-7.155, 3.982, 10.701], [-13.335, 3.976, 10.69], [-19.523, 3.959, 10.667], [-25.709, 3.959, 10.67], [-4.673, 0.424, 11.273], [-10.851, 0.418, 11.256], [-17.026, 0.401, 11.252], [-23.211, 0.4, 11.274], [-29.409, 0.411, 11.273], [-3.117, 2.607, 11.62], [-9.273, 2.631, 11.631], [-15.471, 2.597, 11.599], [-21.671, 2.582, 11.614], [-27.87, 2.588, 11.613], [-2.445, 0.48, 12.164], [-8.621, 0.493, 12.208], [-14.796, 0.474, 12.175], [-20.982, 0.457, 12.169], [-27.187, 0.464, 12.156], [-0.53, 1.788, 12.317], [-6.745, 1.816, 12.37], [-12.913, 1.81, 12.335], [-19.071, 1.761, 12.297], [-25.257, 1.76, 12.316], [-0.01, 3.926, 12.89], [-6.212, 3.942, 12.95], [-12.399, 3.956, 12.948], [-18.552, 3.908, 12.867], [-24.74, 3.906, 12.88], [-4.598, 1.721, 13.12], [-10.786, 1.759, 13.031], [-16.94, 1.696, 13.082], [-23.121, 1.665, 13.154], [-29.34, 1.683, 13.156], [-2.217, 2.703, 13.701], [-8.459, 2.706, 13.766], [-14.576, 2.685, 13.654], [-20.715, 2.656, 13.643], [-26.935, 2.671, 13.65], [-4.102, 3.969, 13.789], [-10.306, 4.052, 13.799], [-16.446, 3.94, 13.761], [-22.63, 3.899, 13.841], [-28.852, 3.922, 13.827], [-1.601, 0.486, 14.232], [-7.779, 0.465, 14.328], [-14.04, 0.478, 14.328], [-20.158, 0.43, 14.281], [-26.359, 0.444, 14.239], [-0.162, 2.528, 15.343], [-3.684, 2.155, 15.87], [-7.322, 2.365, 16.125], [-10.749, 2.091, 15.668], [-14.477, 2.47, 16.166], [-18.283, 2.494, 15.265], [-21.324, 2.489, 16.088], [-24.72, 2.535, 15.312], [-27.922, 2.392, 16.003], [-2.047, -0.049, 16.556], [-5.525, 0.14, 15.963], [-9.264, -0.09, 16.383], [-12.38, -0.016, 16.224], [-16.423, 0.362, 16.248], [-19.398, 0.298, 16.634], [-23.159, 0.352, 16.311], [-26.142, 0.253, 16.653], [-29.741, 0.308, 16.258], [-0.446, 0.191, 18.632], [-3.976, 0.125, 18.513], [-7.32, 0.119, 18.485], [-10.86, 0.126, 18.582], [-14.297, 0.183, 18.465], [-17.686, 0.212, 18.659], [-21.272, 0.245, 18.571], [-24.552, 0.233, 18.715], [-28.083, 0.225, 18.578], [-2.239, 2.299, 18.508], [-5.573, 2.31, 18.224], [-9.108, 2.267, 18.44], [-12.548, 2.318, 18.3], [-16.028, 2.387, 18.456], [-19.446, 2.448, 18.481], [-22.988, 2.438, 18.325], [-26.287, 2.429, 18.512], [-29.788, 2.413, 18.2], [-0.525, 2.376, 20.824], [-3.963, 2.376, 20.824], [-7.401, 2.376, 20.824], [-10.839, 2.376, 20.824], [-14.277, 2.376, 20.824], [-17.714, 2.376, 20.824], [-21.152, 2.376, 20.824], [-24.59, 2.376, 20.824], [-28.028, 2.376, 20.824], [-2.244, 0.188, 20.825], [-5.682, 0.188, 20.825], [-9.12, 0.188, 20.825], [-12.558, 0.188, 20.825], [-15.996, 0.188, 20.825], [-19.433, 0.188, 20.825], [-22.871, 0.188, 20.825], [-26.309, 0.188, 20.825], [-29.747, 0.188, 20.825], [-0.525, 0.188, 23.149], [-3.963, 0.188, 23.149], [-7.401, 0.188, 23.149], [-10.839, 0.188, 23.149], [-14.277, 0.188, 23.149], [-17.714, 0.188, 23.149], [-21.152, 0.188, 23.149], [-24.59, 0.188, 23.149], [-28.028, 0.188, 23.149], [-2.244, 2.376, 23.149], [-5.682, 2.376, 23.149], [-9.12, 2.376, 23.149], [-12.558, 2.376, 23.149], [-15.996, 2.376, 23.149], [-19.433, 2.376, 23.149], [-22.871, 2.376, 23.149], [-26.309, 2.376, 23.149], [-29.747, 2.376, 23.149]]}, "structure_relaxed_by_DFT": {"cell_angstrom": [[0.0, 4.376, 0.0], [-30.941, 0.0, 0.0], [0.0, 0.0, 28.649]], "elements": ["Si", "Si", "Si", "Si", "Si", "Co", "Co", "Co", "Co", "Co", "Si", "Si", "Si", "Si", "Si", "Co", "Co", "Co", "Co", "Co", "Co", "Co", "Co", "Co", "Co", "Co", "Co", "Co", "Co", "Co", "Si", "Si", "Si", "Si", "Si", "Si", "Si", "Si", "Si", "Si", "Si", "Si", "Si", "Si", "Si", "Co", "Co", "Co", "Co", "Co", "Si", "Si", "Si", "Si", "Si", "Co", "Co", "Co", "Co", "Co", "Co", "Co", "Co", "Co", "Co", "Co", "Co", "Co", "Co", "Co", "Si", "Si", "Si", "Si", "Si", "Si", "Si", "Si", "Si", "Si", "Si", "Si", "Si", "Si", "Si", "Co", "Co", "Co", "Co", "Co", "Si", "Si", "Si", "Si", "Si", "Co", "Co", "Co", "Co", "Co", "Co", "Co", "Co", "Co", "Co", "Co", "Co", "Co", "Co", "Co", "Si", "Si", "Si", "Si", "Si", "Si", "Si", "Si", "Si", "Si", "Mg", "Mg", "Mg", "Mg", "Mg", "Mg", "Mg", "Mg", "Mg", "Ag", "Ag", "Ag", "Ag", "Ag", "Ag", "Ag", "Ag", "Ag", "Mg", "Mg", "Mg", "Mg", "Mg", "Mg", "Mg", "Mg", "Mg", "Ag", "Ag", "Ag", "Ag", "Ag", "Ag", "Ag", "Ag", "Ag", "Mg", "Mg", "Mg", "Mg", "Mg", "Mg", "Mg", "Mg", "Mg", "Ag", "Ag", "Ag", "Ag", "Ag", "Ag", "Ag", "Ag", "Ag", "Mg", "Mg", "Mg", "Mg", "Mg", "Mg", "Mg", "Mg", "Mg", "Ag", "Ag", "Ag", "Ag", "Ag", "Ag", "Ag", "Ag", "Ag"], "positions_angstrom": [[-2.959, 2.656, 5.5], [-9.147, 2.656, 5.5], [-15.336, 2.656, 5.5], [-21.524, 2.656, 5.5], [-27.712, 2.656, 5.5], [-2.418, 0.489, 6.094], [-8.607, 0.489, 6.094], [-14.795, 0.489, 6.094], [-20.983, 0.489, 6.094], [-27.171, 0.489, 6.094], [-0.535, 1.741, 6.042], [-6.723, 1.741, 6.042], [-12.911, 1.741, 6.042], [-19.099, 1.741, 6.042], [-25.287, 1.741, 6.042], [-0.067, 3.885, 6.728], [-6.255, 3.885, 6.728], [-12.443, 3.885, 6.728], [-18.631, 3.885, 6.728], [-24.819, 3.885, 6.728], [-4.607, 1.748, 6.892], [-10.795, 1.748, 6.892], [-16.983, 1.748, 6.892], [-23.171, 1.748, 6.892], [-29.359, 1.748, 6.892], [-2.205, 2.664, 7.656], [-8.393, 2.664, 7.656], [-14.581, 2.664, 7.656], [-20.77, 2.664, 7.656], [-26.958, 2.664, 7.656], [-4.101, 3.984, 7.426], [-10.289, 3.984, 7.426], [-16.477, 3.984, 7.426], [-22.665, 3.984, 7.426], [-28.854, 3.984, 7.426], [-1.541, 0.422, 8.167], [-7.729, 0.422, 8.167], [-13.917, 0.422, 8.167], [-20.105, 0.422, 8.167], [-26.294, 0.422, 8.167], [-30.913, 2.6, 8.536], [-6.16, 2.6, 8.536], [-12.348, 2.6, 8.536], [-18.536, 2.6, 8.536], [-24.724, 2.6, 8.536], [-5.522, 0.472, 9.136], [-11.71, 0.472, 9.136], [-17.898, 0.472, 9.136], [-24.087, 0.472, 9.136], [-30.275, 0.472, 9.136], [-3.682, 1.784, 9.112], [-9.87, 1.784, 9.112], [-16.058, 1.784, 9.112], [-22.246, 1.784, 9.112], [-28.435, 1.784, 9.112], [-3.094, 3.92, 9.768], [-9.282, 3.92, 9.768], [-15.47, 3.92, 9.768], [-21.658, 3.92, 9.768], [-27.847, 3.92, 9.768], [-1.54, 1.737, 10.044], [-7.73, 1.744, 10.057], [-13.914, 1.736, 10.04], [-20.103, 1.728, 10.035], [-26.288, 1.729, 10.04], [-5.312, 2.668, 10.684], [-11.493, 2.678, 10.667], [-17.673, 2.649, 10.652], [-23.857, 2.638, 10.672], [-30.051, 2.648, 10.675], [-0.964, 3.971, 10.671], [-7.16, 3.986, 10.697], [-13.341, 3.976, 10.686], [-19.528, 3.96, 10.666], [-25.711, 3.96, 10.67], [-4.674, 0.429, 11.265], [-10.853, 0.426, 11.257], [-17.033, 0.406, 11.243], [-23.216, 0.405, 11.269], [-29.414, 0.415, 11.27], [-3.119, 2.602, 11.621], [-9.291, 2.63, 11.639], [-15.486, 2.599, 11.594], [-21.679, 2.586, 11.614], [-27.875, 2.588, 11.616], [-2.463, 0.47, 12.153], [-8.641, 0.489, 12.203], [-14.818, 0.475, 12.165], [-21.002, 0.462, 12.158], [-27.204, 0.464, 12.147], [-0.539, 1.79, 12.31], [-6.759, 1.822, 12.349], [-12.925, 1.813, 12.322], [-19.079, 1.768, 12.284], [-25.261, 1.764, 12.31], [-0.017, 3.928, 12.883], [-6.227, 3.948, 12.938], [-12.425, 3.959, 12.949], [-18.566, 3.917, 12.87], [-24.742, 3.91, 12.878], [-4.608, 1.708, 13.123], [-10.8, 1.748, 13.062], [-16.949, 1.691, 13.079], [-23.118, 1.655, 13.162], [-29.34, 1.67, 13.167], [-2.222, 2.694, 13.709], [-8.466, 2.707, 13.774], [-14.598, 2.682, 13.653], [-20.713, 2.66, 13.639], [-26.934, 2.668, 13.656], [-4.114, 3.951, 13.749], [-10.324, 4.042, 13.787], [-16.464, 3.951, 13.747], [-22.633, 3.895, 13.823], [-28.86, 3.909, 13.807], [-1.615, 0.482, 14.212], [-7.785, 0.478, 14.308], [-14.073, 0.48, 14.311], [-20.175, 0.44, 14.251], [-26.365, 0.445, 14.214], [-0.172, 2.512, 15.341], [-3.714, 2.181, 15.894], [-7.303, 2.364, 16.118], [-10.701, 2.119, 15.724], [-14.395, 2.434, 16.169], [-18.257, 2.437, 15.275], [-21.334, 2.456, 16.078], [-24.727, 2.513, 15.314], [-27.94, 2.389, 16.008], [-2.043, -0.032, 16.54], [-5.543, 0.142, 15.889], [-9.211, -0.057, 16.39], [-12.353, 0.01, 16.162], [-16.363, 0.288, 16.25], [-19.394, 0.242, 16.592], [-23.172, 0.324, 16.27], [-26.183, 0.226, 16.627], [-29.726, 0.288, 16.231], [-0.446, 0.196, 18.604], [-3.992, 0.136, 18.459], [-7.316, 0.142, 18.465], [-10.858, 0.152, 18.542], [-14.282, 0.196, 18.435], [-17.694, 0.212, 18.627], [-21.289, 0.234, 18.531], [-24.562, 0.227, 18.672], [-28.112, 0.218, 18.554], [-2.241, 2.313, 18.48], [-5.59, 2.324, 18.264], [-9.116, 2.301, 18.44], [-12.509, 2.346, 18.28], [-16.042, 2.391, 18.398], [-19.449, 2.427, 18.434], [-23.017, 2.427, 18.268], [-26.304, 2.42, 18.477], [-29.823, 2.408, 18.171], [-0.532, 2.382, 20.779], [-3.97, 2.382, 20.779], [-7.408, 2.382, 20.779], [-10.845, 2.382, 20.779], [-14.283, 2.382, 20.779], [-17.721, 2.382, 20.779], [-21.159, 2.382, 20.779], [-24.597, 2.382, 20.779], [-28.035, 2.382, 20.779], [-2.251, 0.194, 20.779], [-5.689, 0.194, 20.779], [-9.126, 0.194, 20.779], [-12.564, 0.194, 20.779], [-16.002, 0.194, 20.779], [-19.44, 0.194, 20.779], [-22.878, 0.194, 20.779], [-26.316, 0.194, 20.779], [-29.754, 0.194, 20.779], [-0.532, 0.194, 23.104], [-3.97, 0.194, 23.104], [-7.408, 0.194, 23.104], [-10.845, 0.194, 23.104], [-14.283, 0.194, 23.104], [-17.721, 0.194, 23.104], [-21.159, 0.194, 23.104], [-24.597, 0.194, 23.104], [-28.035, 0.194, 23.104], [-2.251, 2.382, 23.104], [-5.689, 2.382, 23.104], [-9.126, 2.382, 23.104], [-12.564, 2.382, 23.104], [-16.002, 2.382, 23.104], [-19.44, 2.382, 23.104], [-22.878, 2.382, 23.104], [-26.316, 2.382, 23.104], [-29.754, 2.382, 23.104]]}, "run_times": ["search of a film's placings with PET-MAD (192 atoms): 189 s on 16 vCPUs (Intel Xeon).", "r²SCAN+rVV10 relaxation of a slab, 5 runs (72 to 192 atoms): 89 to 734 s each on 16 vCPUs (AMD EPYC, Intel Xeon)."]}